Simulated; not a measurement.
{"formula": "C30H18N10PtS6", "space_group": "P-1", "property": "orbital make-up of the electronic states", "method": {"name": "r²SCAN+rVV10, with Löwdin's projections of the states", "program": "our DFT code", "known_error": "In our tests on 61 crystals, our DFT code and VASP agreed within 0.05 eV on a centre and 1 point on a share nine times in ten, but another choice of orbitals often changes a share by 10 to 60% of itself, and typically moves a centre by 0.1 eV, or by 0.3 for an early metal's d and 0.7 for a metal's p."}, "notes": ["Our DFT code projects the states on free atoms' orbitals, made orthogonal by Löwdin's method, and our own script averages over energy, so counts and shares are approximate.", "A shell's centre is the mean energy of the middle 80% of its filled states, over all its element's atoms, and its marks are the means around their 10% and 90% points. Its count includes its share of the bonds, so a formally empty shell has one too.", "What a shell has below the lowest energy that is counted, as in the 2s bands of N, O and F, is left out, so its count can be short.", "Energies are from the valence-band top, and states are counted down to −12 eV. A shell may have gaps between its marks, so its centre is a mean and needn't be a level. Weight in a distant band can pull a mark far out, and the centre too.", "The shares of the highest filled and the lowest empty state are means over any states that are degenerate with them. Those within 0.3 eV can differ, since a flatter band nearby can outweigh that state.", "The rest of the states lies in shells that aren't named, such as most elements' outer s, or in no orbital, as between the atoms. Most metals' empty p shells aren't projected on, so their neighbours' counts and shares take in part of that weight.", "These states are calculated without spin–orbit coupling, which would split Pt 5d."], "caution": "The crystal's structure or ground state is in some doubt; see the notes after the results.", "values": {"filled_shells": {"Pt 5d": {"electrons_per_atom": 8.4, "centre_eV": -3.79, "lower_mark_eV": -6.7, "upper_mark_eV": -1.7}, "C 2p": {"electrons_per_atom": 2.6, "centre_eV": -4.83, "lower_mark_eV": -9.2, "upper_mark_eV": -1.5}, "N 2p": {"electrons_per_atom": 3.5, "centre_eV": -3.6, "lower_mark_eV": -8.3, "upper_mark_eV": -0.8}, "H 1s": {"electrons_per_atom": 0.7, "centre_eV": -6.03, "lower_mark_eV": -10.0, "upper_mark_eV": -3.5}, "S 3p": {"electrons_per_atom": 4.1, "centre_eV": -2.93, "lower_mark_eV": -7.2, "upper_mark_eV": -0.3}}, "shares_within_0.3_eV_of_the_valence_band_top_percent": {"S 3p": 60, "N 2p": 22, "Pt 5d": 9, "C 2p": 8, "the rest": 1}, "shares_within_0.3_eV_of_the_conduction_band_bottom_percent": {"S 3p": 43, "Pt 5d": 28, "N 2p": 17, "C 2p": 6, "the rest": 7}, "shares_of_the_highest_filled_state_percent": {"S 3p": 57, "N 2p": 21, "C 2p": 16, "Pt 5d": 5, "the rest": 1}, "shares_of_the_lowest_empty_state_percent": {"S 3p": 41, "Pt 5d": 29, "N 2p": 17, "C 2p": 6, "the rest": 6}}, "structure": {"cell": {"a": 9.065, "b": 9.194, "c": 9.389, "alpha": 80.18, "beta": 85.74, "gamma": 80.88}, "sites": [["Pt", "1a", 0, 0, 0], ["C", "2i", 0.0741, 0.963, 0.6674], ["C", "2i", 0.0773, 0.3421, 0.9536], ["C", "2i", 0.099, 0.3834, 0.3287], ["C", "2i", 0.1009, 0.5273, 0.3596], ["C", "2i", 0.1938, 0.2654, 0.3981], ["C", "2i", 0.2796, 0.441, 0.5237], ["C", "2i", 0.2895, 0.292, 0.4992], ["C", "2i", 0.3302, 0.0766, 0.0472], ["C", "2i", 0.3728, 0.4705, 0.6283], ["C", "2i", 0.3946, 0.178, 0.5739], ["C", "2i", 0.4352, 0.605, 0.1984], ["C", "2i", 0.4441, 0.6474, 0.754], ["C", "2i", 0.4504, 0.46, 0.1724], ["C", "2i", 0.4767, 0.3567, 0.7006], ["C", "2i", 0.4868, 0.2093, 0.6688], ["N", "2i", 0.1701, 0.8928, 0.6074], ["N", "2i", 0.175, 0.4089, 0.91], ["N", "2i", 0.1881, 0.5568, 0.4543], ["N", "2i", 0.3609, 0.6107, 0.6586], ["N", "2i", 0.3902, 0.1245, 0.1307], ["H", "2i", 0.0224, 0.3674, 0.2514], ["H", "2i", 0.0264, 0.6217, 0.3062], ["H", "2i", 0.1972, 0.153, 0.3758], ["H", "2i", 0.2824, 0.6925, 0.6069], ["H", "2i", 0.3544, 0.691, 0.1414], ["H", "2i", 0.3818, 0.427, 0.0973], ["H", "2i", 0.3979, 0.0647, 0.5541], ["H", "2i", 0.4267, 0.763, 0.7692], ["H", "2i", 0.4334, 0.8783, 0.2756], ["S", "2i", 0.0614, 0.9343, 0.2499], ["S", "2i", 0.07, 0.7404, 0.983], ["S", "2i", 0.2562, 0.0076, 0.9218]], "relaxed_in": "r²SCAN+rVV10", "starting_structure": "a measured one from the Crystallography Open Database"}, "ground_state": {"method": "r²SCAN+rVV10", "program": "our DFT code", "energy_above_hull_meV_per_atom": 255, "magnetic_order": "none"}, "notes_on_the_results": {"notes": ["The remaining notes are on the crystal's structure and ground state.", "In our tests on crystals of molecules, so narrow a gap in r²SCAN+rVV10 was typically 25 to 40% narrower than HSE06's."]}, "run_times": {"this_property": ["Our DFT code, r²SCAN+rVV10 single point with density of states (65 atoms, 3×3×3 k-mesh, 294-point k-mesh for the density of states): 7.8 min on 16 vCPUs (Intel Xeon)."]}}